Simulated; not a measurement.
{"property": "binding energies and charge levels of a defect pair", "host": "β-Ga₂O₃", "formula": "Ga2O3", "space_group": "C2/m", "defect": "Be on a site of Ga next to a vacancy of O", "symbol": "Be_Ga–v_O", "method": "The defects' values and the gaps are calculated by DFT, and not measured. The main ones are the hybrid HSE06's, with PBE0's and r²SCAN's beside them where those were obtained. The program is the DFT code, a plane-wave PAW code, at 420 eV, with one mean-value k-point in each supercell. In every functional the cell is held at r²SCAN's lattice, and the host's sites and the distances between them are r²SCAN's. At each charge r²SCAN relaxed many starts in the small cell (sites, bonds made or broken, spins and random moves), and the best of those in the main cell. HSE06 then relaxed the best few at the charges that might be stable, with further starts where a carrier might settle on one atom. PBE0, whose gap is wider, relaxed HSE06's lowest states again. Charged cells have Kumagai and Oba's correction (Phys. Rev. B 89, 195205), by our own code, with the static permittivity. Band edges are the perfect crystal's in the same functional, a hybrid's from a coarse mesh plus r²SCAN's change to a fine one, and they aren't shifted to the measured gap. As a check of the size, r²SCAN's lowest structures were relaxed again in the large cell. There is no spin–orbit coupling, dispersion term or vibrational energy. Each run's spin is collinear and fixed. Open shells with no net spin were tried only on dangling bonds in a covalent crystal, or where some moments had turned over by themselves. Holes on separate anions were mostly tried only with parallel spins, so their net spin is undecided.", "known_error": "Against 60 measured levels of pairs, most of them in Si and none a deep one in an oxide, this method's HSE06 missed by 0.09 eV on average and by at most 0.42, so close levels or spins may be in the wrong order, and 14 of the 60 came out metastable or at or beyond a band's edge. Against 18 measured binding energies HSE06 missed by 0.21 eV on average and by at most 0.74, nearly always binding too strongly. Other functionals' values weren't checked against measurements. Levels in wide-gap oxides and nitrides are probably less sure, since they move with the share of exact exchange. The large cell moved about 95% of r²SCAN's levels and bindings by 0.09 eV or less, though it tends to move a layered host's further. Searching 61 defects again, with three times the random moves, found a lower state in HSE06 for 5 of them, by 0.2 to 0.5 eV, and at 7 of 183 stable charges.", "definitions": "The two parts are nearest neighbours of their kinds of site, and an interstitial lies beside its partner or on an atom beside it. A binding energy is the separate parts' energy less the pair's, so it's positive where they attract. At a fixed charge the parts share it in the cheapest way that their counted states allow, which may leave a hole (h⁺) or an electron (e⁻) to the crystal. At a given Fermi level each has its own stable charge, and electrons come and go at that level. A neutral defect is the lowest of its neutral state and its charged ones with their carriers given to the crystal, at the band's edge or self-trapped. Each charge has the lowest sites, shape and spin that were found for it, so a level may join states on unlike sites. Levels are thermodynamic. Stable charges, structures and unlabelled values are HSE06's. A level at or just beyond an edge is of a localised state, and may lie inside the real gap, above all where HSE06's is too narrow. Another functional's values are for the same charges, from its own valence band, and may lie outside its own gap. They're left out where no such state was obtained in it, or its lowest isn't counted. A state isn't counted if a carrier has over 30% of its weight spread on the far half of the atoms, so shallow, hydrogen-like levels are missing, and such a donor or acceptor shows as charged across the gap. Nor is one in which the host breaks down at an extreme charge, by joining its anions with more holes than the parts bring or by further atoms leaving their sites, though most that have a milder charge's shape do count, as do most pairs with v_O at +2. Such states weren't searched in full. A state's energy is its cell's less the perfect cell's, with its electrons exchanged at the valence band's top and no reservoir for its atoms. Its nearest atoms are in Å from its middle. An atom's moment is the spin in its share of the cell, which can be a neighbour's dangling bond's. A small v is a vacancy.", "notes_with_values_in_HSE06_unless_they_name_another_method": ["Some of these results are doubtful; see the notes after them."], "band_gap_eV": {"HSE06": 4.18, "PBE0": 4.9, "r2SCAN": 3.03}, "binding_energies": {"at_fixed_charge": [{"reaction": "Be_Ga(-1) + v_O(+2) → Be_Ga–v_O(+1)", "binding_eV": {"HSE06": 1.87, "PBE0": 1.88, "r2SCAN": 1.88, "r2SCAN_in_the_large_cell": 1.88}}, {"reaction": "Be_Ga(-1) + v_O(0) → Be_Ga–v_O(-1)", "binding_eV": {"HSE06": 0.25, "PBE0": 0.26, "r2SCAN": 0.19, "r2SCAN_in_the_large_cell": 0.19}}], "by_fermi_level_in_HSE06": [{"fermi_level": "the host's own trapped hole's", "reaction": "Be_Ga(+1) + v_O(+2) + 2 e⁻ → Be_Ga–v_O(+1)", "doubt": "Undecided, since in HSE06 it would move by -0.8 eV with the rearranged states that aren't counted.", "binding_eV": {"HSE06": 0.6}}, {"fermi_level": "mid-gap", "reaction": "Be_Ga(-1) + v_O(+2) → Be_Ga–v_O(+1)", "binding_eV": {"HSE06": 1.87}}, {"fermi_level": "the conduction band's bottom", "reaction": "Be_Ga(-1) + v_O(0) → Be_Ga–v_O(-1)", "binding_eV": {"HSE06": 0.25}}], "between_neutral_defects_in_HSE06": {"binding_eV": {"HSE06": 2.01}, "with_their_carriers_in_the_crystal": []}}, "stable_charges_in_HSE06": [1, -1], "charge_transition_levels": [{"transition": "(+1/-1)", "above_valence_band_eV": {"HSE06": 3.57, "PBE0": 3.95, "r2SCAN": 2.64, "r2SCAN_in_the_large_cell": 2.63}, "below_conduction_band_in_HSE06_eV": 0.62}], "levels_of_metastable_charges_between": [{"transition": "(+1/0)", "above_valence_band_eV": {"HSE06": 4.17, "r2SCAN": 3.17}, "below_conduction_band_in_HSE06_eV": 0.01}, {"transition": "(0/-1)", "above_valence_band_eV": {"HSE06": 2.96, "r2SCAN": 2.11}, "below_conduction_band_in_HSE06_eV": 1.23}], "parts_alone": {"Be_Ga": {"stable_charges_in_HSE06": [1, 0, -1], "charge_transition_levels": [{"transition": "(+1/0)", "above_valence_band_eV": {"HSE06": 0.55, "PBE0": 0.94, "r2SCAN": -0.1, "r2SCAN_in_the_large_cell": -0.08}, "below_conduction_band_in_HSE06_eV": 3.63}, {"transition": "(0/-1)", "above_valence_band_eV": {"HSE06": 1.2, "PBE0": 1.59, "r2SCAN": 0.4, "r2SCAN_in_the_large_cell": 0.39}, "below_conduction_band_in_HSE06_eV": 2.99}]}, "v_O": {"stable_charges_in_HSE06": [2, 0], "charge_transition_levels": [{"transition": "(+2/0)", "above_valence_band_eV": {"HSE06": 2.75, "PBE0": 3.14, "r2SCAN": 1.8, "r2SCAN_in_the_large_cell": 1.79}, "below_conduction_band_in_HSE06_eV": 1.43}], "levels_of_metastable_charges_between": [{"transition": "(+2/+1)", "above_valence_band_eV": {"HSE06": 3.31, "PBE0": 3.69, "r2SCAN": 2.27, "r2SCAN_in_the_large_cell": 2.26}, "below_conduction_band_in_HSE06_eV": 0.88}, {"transition": "(+1/0)", "above_valence_band_eV": {"HSE06": 2.2, "PBE0": 2.58, "r2SCAN": 1.32, "r2SCAN_in_the_large_cell": 1.31}, "below_conduction_band_in_HSE06_eV": 1.98}]}}, "states": [{"method": "HSE06", "charge": 1, "stable_for_fermi_levels_eV": [0.0, 3.57], "net_spin_μB": 0, "structure": "One Be lies 0.64 Å from a 4-fold site of Ga, with 3 O at 1.56 to 1.58 Å. A 3-fold site of O is empty, 2.47 Å from the Be.", "energy_eV": {"HSE06": 4254.27}, "of_which_Kumagai_Oba_correction_eV": 0.001, "nearest_atoms": ["Be 0.32 0.00 1.20", "O 1.05 1.34 0.88", "O 1.05 -1.33 0.86", "O -1.09 0.00 1.92", "Ga 0.11 -1.70 -2.57", "Ga 0.11 1.70 -2.57", "O 0.24 0.00 -3.65"], "next_state_found": {"method": "HSE06", "higher_by_eV": {"HSE06": 0.14}, "net_spin_μB": 0, "structure": "One Be lies 0.68 Å from a 4-fold site of Ga, with 3 O at 1.54 to 1.56 Å. A 4-fold site of O is empty, 2.54 Å from the Be."}}, {"method": "HSE06", "charge": 0, "stable_for_fermi_levels_eV": null, "net_spin_μB": 1, "structure": "One Be lies 0.59 Å from a 4-fold site of Ga, with 3 O at 1.56 to 1.59 Å. A 3-fold site of O is empty, 2.43 Å from the Be. Its largest moments, in μB, are 0.24 on Ga and 0.23 on Ga.", "energy_eV": {"HSE06": 4258.444}, "of_which_Kumagai_Oba_correction_eV": 0}, {"method": "HSE06", "charge": -1, "stable_for_fermi_levels_eV": [3.57, 4.18], "net_spin_μB": 0, "structure": "One Be lies 0.82 Å from a 6-fold site of Ga, with 3 O at 1.57 to 1.60 Å. A 3-fold site of O is empty, 2.58 Å from the Be. Of the host's other atoms, these have drawn together: Ga–Ga from 3.04 to 2.45 Å.", "energy_eV": {"HSE06": 4261.403}, "of_which_Kumagai_Oba_correction_eV": 0.275, "nearest_atoms": ["Be 1.29 0.00 -0.07", "Ga -2.22 1.23 -0.20", "Ga -2.22 -1.23 -0.21", "O 0.97 1.38 -0.76", "O 0.97 -1.38 -0.76", "O 2.50 0.00 0.96", "Ga 3.96 0.00 -0.21", "O 0.48 -1.64 1.88", "O 0.48 1.64 1.88"]}], "search": {"charges_tried": [-3, -2, -1, 0, 1, 2], "r2SCAN_relaxations_in_the_small_cell": 309, "r2SCAN_relaxations_in_the_main_cell": 27, "HSE06_relaxations": 13}, "host_crystal": {"lattice": "relaxed in r²SCAN", "primitive_cell_Å": ["0.0000 3.0389 0.0000", "-1.3883 0.0000 5.6397", "6.1273 -1.5195 0.0024"], "atoms_Å": ["Ga 0.7000 0.0000 1.6630", "Ga 4.0390 1.5195 3.9792", "Ga 3.9246 0.0000 1.0480", "Ga 0.8144 1.5195 4.5941", "O 1.1667 0.0000 3.4363", "O 3.5723 1.5195 2.2059", "O 2.0360 0.0000 0.3591", "O 2.7030 1.5195 5.2830", "O 5.0319 0.0000 4.2674", "O -0.2929 1.5195 1.3748"], "static_permittivity_in_r2SCAN_xx_yy_zz": [10.2, 10.4, 12.2], "supercells": {"small": {"atoms": 80, "nearest_image_Å": 9.5}, "main": {"atoms": 170, "nearest_image_Å": 12.6, "matrix": [[-2, -2, -1], [-4, 1, 0], [1, -1, -2]], "k_point": [0.23, -0.188, -0.083]}, "large": {"atoms": 340, "nearest_image_Å": 16.3}}}, "notes_on_the_results": {"notes_with_values_in_HSE06_unless_they_name_another_method": ["Be_Ga(+2) has a state in which atoms of the host have joined or left their sites to take the further holes, which isn't counted. It would lie under the less positive charges for a Fermi level below 0.79 eV.", "In HSE06 the host traps a hole by itself, 0.24 eV from the band's edge, so a further one that a defect holds no more than 0.05 eV deeper isn't counted."]}, "run_times": ["search of many r²SCAN relaxations, four at a time, in the small cell, 10 runs (79 to 80 atoms): 719 to 1,952 s each on 16 vCPUs (AMD EPYC).", "r²SCAN relaxation, in the main cell, 33 runs: 52 to 515 s each on 8 vCPUs (AMD EPYC).", "HSE06 band edges, in the primitive cell (10 atoms): 16 s on 32 vCPUs (AMD EPYC).", "r²SCAN band edges, in the primitive cell, 2 runs (10 atoms): 4 to 44 s each on 32 vCPUs (AMD EPYC).", "HSE06 relaxation, in the main cell, 14 runs: 7 to 20 s each on one H100.", "r²SCAN relaxation, in the large cell: 58 s on 32 vCPUs (AMD EPYC).", "r²SCAN relaxation, in the large cell, 3 runs: 7 to 15 s each on one H100.", "PBE0 relaxation, in the main cell, 4 runs: 6 to 10 s each on one H100.", "PBE0 band edges, in the primitive cell (10 atoms): 13 s on 32 vCPUs (AMD EPYC)."]}